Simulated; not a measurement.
{"formula": "W2C", "space_group": "Pbcn", "property": "electron–phonon coupling and superconductivity", "method": {"name": "Harmonic phonons and their coupling to the electrons by linear response in r²SCAN, without spin–orbit coupling, and then the isotropic Eliashberg equations, with an assumed μ* of 0.13, the conventional value (arXiv:cond-mat/9604124), which we take at the phonons' root mean square energy", "program": "dft", "known_error": "In our tests on 39 superconductors it gave 0.3 to 5.5 times the measured transition temperature, and typically 1.3 times, on 20 its λ was typically 1.5 times the value inferred from experiment, and a few metals that hardly superconduct, or don't, got transitions of up to 12 K."}, "notes": ["The mesh of phonons stands for a supercell 11 Å wide. The electrons' smearing of 0.4 eV, with which the phonons were calculated, can hide a weak charge-density wave. For the sums over the Fermi surface, the phonons and their coupling were interpolated onto a much denser mesh.", "Spin–orbit coupling is left out, which may matter with W.", "Our own script gets the gap at 0 K, which is Δ and not 2Δ, from the isotropic transition by Mitrović's fit, the coherence length from that gap, and the penetration depth from λ and the plasma energy, as means over directions for a crystal without defects."], "values": {"electron_phonon_coupling_lambda": 0.77, "lambda_by_the_element_that_moves": {"W": 0.68, "C": 0.09}, "three_lowest_branches_share_of_lambda_percent": 16, "most_strongly_coupled_share_of_the_zone_that_gives_half_of_lambda_percent": 47, "superconducting_temperature_K": 6.7, "superconducting_temperature_at_other_mu_star_K": {"0.10": 8.6, "0.16": 5.1}, "superconducting_temperature_anisotropic_K": 6.8, "superconducting_temperature_by_mcmillans_formula_K": 7.3, "superconducting_temperature_by_allen_and_dynes_formula_K": 7.7, "superconducting_gap_meV": 1.1, "gap_spread_percent": 24, "london_penetration_depth_nm": 52, "coherence_length_nm": 57, "sommerfeld_coefficient_with_phonon_enhancement_mJ_per_K2_per_mol_of_formula_units": 5.9, "states_of_both_spins_at_fermi_level_per_eV_per_atom": 0.47, "plasma_energy_eV": 5.1, "root_mean_square_fermi_speed_1e6_m_per_s": 0.51, "coupling_weighted_logarithmic_mean_phonon_energy_meV": 18, "coupling_weighted_root_mean_square_phonon_energy_meV": 32, "lambda_times_mean_square_phonon_energy_meV2": 770, "phonon_energy_below_which_half_of_lambda_lies_meV": 16, "highest_phonon_energy_meV": 91}, "measured": ["Measured on W2C (hexagonal): superconducting temperature 2.74 K.", "Measured on W2C (cubic): superconducting temperature 5.2 K."], "structure": {"cell": {"a": 4.716, "b": 6.079, "c": 5.207}, "sites": [["W", "8d", 0.244, 0.1232, 0.0811], ["C", "4c", 0, 0.3788, 0.25]], "relaxed_in": "r²SCAN", "starting_structure": "a calculated one from the Materials Project"}, "ground_state": {"method": "r²SCAN", "program": "dft", "energy_above_hull_meV_per_atom": 110, "magnetic_order": "none"}, "notes_on_the_results": {"notes": ["The anisotropic transition temperature is from equations that let the gap vary over the Fermi surface, and follow the density of states away from the Fermi level. At a quarter of that temperature, the middle 90% of the states at the Fermi level have gaps of 0.94 to 1.20 meV, a spread of 24% of their mean.", "With an eighth of the points on the mesh for the Fermi surface, λ comes out 9% lower, and the transition 1.5 K lower. That is usually mostly the coarser mesh's own error, and no error bar. The full mesh's density of states is within 3% of the converged one. The phonons' own mesh wasn't refined. At q = (0, 0.5, 0), q = (0, 0.5, 0.5), q = (0.5, 0.5, 0) and q = (0.5, 0.5, 0.5) in the reciprocal axes of the cell that is given, where a distortion would double the primitive cell, the phonons are merely interpolated, so an instability there could be missed."]}, "run_times": {"this_property": ["r²SCAN single point, 2 runs (12 atoms): 8 s (72 k-points) and 30 s (588 k-points) on 4 vCPUs (AMD EPYC).", "r²SCAN relaxation (12 atoms, 252 k-points, 5 steps): 10 s on 16 vCPUs (AMD EPYC).", "r²SCAN DFPT electron–phonon coupling with its ground state, Boltzmann resistivity and Eliashberg equations (12 atoms, 216 k-points, 8-point q-mesh, 4,096-point fine k- and q-mesh): 64 min on 60 vCPUs (Intel Xeon).", "Together these used 64 vCPU-hours."]}}